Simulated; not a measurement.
{"formula": "V2NiRu", "space_group": "P4/mmm", "property": "electric field gradients and quadrupole couplings", "method": {"name": "r²SCAN", "program": "our DFT code", "known_error": "In our tests on 74 crystals, none a known magnet or with a U, 83 quadrupole couplings lay typically 10% from the measured ones, but small ones can be far off, and in four salts with nearly degenerate d orbitals Fe's Mössbauer splittings were mostly 1.6 to 3 times too large."}, "notes": ["The gradients are for atoms at rest. Vzz is the tensor's principal value of largest size. A coupling is the size of eQVzz/h, for the isotope's tabulated quadrupole moment Q (Stone, IAEA, INDC(NDS)-0833, 2021).", "The gradient at Ni is less sure than the known error says. In our repeats of gradients over 0.3 × 10²¹ V/m² that passed our other checks, our DFT code's and VASP's sizes differed by over a quarter at 17 of 48 sites of Ni and 12 of 44 of Ir, against 4% of all others."], "caution": "Some of these results are doubtful; see the notes after them.", "values": {"sites": {"V": {"Vzz_1e21_V_per_m2": 0.78, "asymmetry": 0.55, "Vzz_axis": "along c", "isotope": "51V", "quadrupole_coupling_size_MHz": 0.98, "highest_NQR_line_MHz": 0.203}, "Ni": {"Vzz_1e21_V_per_m2": -0.29, "asymmetry": 0.0, "isotope": "61Ni", "quadrupole_coupling_size_MHz": 1.14, "highest_NQR_line_MHz": 0.57}, "Ru": {"Vzz_1e21_V_per_m2": 4.36, "asymmetry": 0.06, "isotope": "101Ru", "quadrupole_coupling_size_MHz": 48.5, "highest_NQR_line_MHz": 14.5}}}, "structure": {"cell": {"a": 3.786, "c": 3.512}, "sites": [["V", "2e", 0, 0.5, 0.5], ["Ni", "1a", 0, 0, 0], ["Ru", "1c", 0.5, 0.5, 0]], "relaxed_in": "r²SCAN", "starting_structure": "a calculated one from the Alexandria database"}, "ground_state": {"method": "r²SCAN", "program": "our DFT code", "energy_above_hull_meV_per_atom": 107, "magnetic_order": "antiferromagnetic"}, "notes_on_the_results": {"notes": ["By Löwdin's projections, V's d orbitals hold 3.92 electrons, and dxy + dx²−y² − (dxz + dyz)/2 − dz² is +0.11, with z along the axis of Vzz. These counts move charge from anions to cations, so they compare only between sites with like neighbours, and to about 0.03 electron. A positive imbalance makes Vzz more positive, but uneven p orbitals, which aren't counted, often outweigh it.", "At Ni and Ru, a coarser mesh of k-points may change the gradient by up to a quarter, or by 0.04 × 10²¹ V/m² where it is small.", "The gradients are those of the magnetic state, whose order, uneven filling of the orbitals or slight distortion can give a site a gradient or an asymmetry that the structure's symmetry forbids. Where it makes a site's atoms differ, the largest is given. Vzz runs from −0.29 to +0.21 at Ni. An NQR line leaves out the hyperfine field of that order, which would split it.", "The remaining notes are on the crystal's structure and ground state.", "DFT often gives a metal weak moments that the real one lacks, so this one's may not be real."]}, "run_times": {"this_property": ["Our DFT code, r²SCAN single point with electric field gradients, 2 runs (16 atoms, spin-polarised): 23 s (448 k-points) and 32 s (900 k-points) on 16 vCPUs (AMD EPYC).", "Our DFT code, r²SCAN single point (16 atoms, 1,078 k-points, spin-polarised): 47 s on 16 vCPUs (AMD EPYC).", "Together these used 27 vCPU-minutes."]}}